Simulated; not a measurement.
{"formula": "La4Cu6MnS10", "space_group": "P-1", "property": "the band gap in LAK, TASK, mTASK or HLE17, semilocal stand-ins for a hybrid", "method": {"name": "a meta-GGA made for gaps, starting from the crystal as relaxed in r²SCAN", "program": "VASP 6.6.1", "settings": {"functional": "LAK"}, "run_in": "LAK", "in_general": "Each meta-GGA is self-consistent on the ground state's structure and magnetic order, without spin–orbit coupling. Against measured gaps, our mean signed errors for s–p semiconductors and for insulators over 4.5 eV were: TASK +0.1 and −0.5 eV, mTASK +0.4 and +0.5, LAK −0.2 and −2.4, HLE17 −0.3 and −1.7, and r²SCAN −0.6 and −2.5. All were low for oxides with empty d shells, and TASK averaged −0.7 in oxides and fluorides. VASP gives the levels, and our own scripts find the band edges. Any check in GPAW calls Libxc through a wrapper of our own for LAK and HLE17, and makes some of its PAW files afresh."}, "structure": {"cell": {"a": 6.604, "b": 7.301, "c": 8.822, "alpha": 83.56, "beta": 74.3, "gamma": 89.86}, "sites": [["La", "2i", 0.2234, 0.426, 0.6722], ["La", "2i", 0.4421, 0.0899, 0.2523], ["Cu", "2i", 0.057, 0.8391, 0.5492], ["Cu", "2i", 0.1671, 0.4041, 0.0734], ["Cu", "2i", 0.2764, 0.7039, 0.1543], ["Mn", "1a", 0, 0, 0], ["S", "2i", 0.0293, 0.9142, 0.283], ["S", "2i", 0.1802, 0.4069, 0.3315], ["S", "2i", 0.1804, 0.6924, 0.9187], ["S", "2i", 0.372, 0.2056, 0.9258], ["S", "2i", 0.41, 0.7707, 0.4997]], "relaxed_in": "r²SCAN", "starting_structure": "a measured one from the Crystallography Open Database"}, "values": {"band_gap_in_LAK_in_eV": 1.86, "excess_of_the_least_direct_gap_over_the_band_gap_in_LAK_in_eV": 0}, "notes_on_the_results": {"notes": ["Band gap in LAK, by VASP, on the structure and in the magnetic order that r²SCAN gave: 1.86 eV, direct. That is in the zone of the magnetic cell, which is twice as large as the crystal's primitive cell and folds its bands.", "Band gap in r²SCAN itself, by our DFT code in the ground state: 1.73 eV, direct.", "Moments within atomic spheres in LAK: Mn 4.36 μB (r²SCAN has 4.34)."]}, "run_times": {"this_calculation": ["VASP, LAK ground state and band-edge search, including its r²SCAN start (42 atoms, 18 k-points, spin-polarised): 20 h on 16 vCPUs (AMD EPYC)."]}}